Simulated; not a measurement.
{"series": "interstitial H in a stack of amorphous SiO₂ on amorphous InGaZnO₄ (model 2), by its depth at interface 1, amorphous InGaZnO₄ under amorphous SiO₂", "what_changes": "its depth, and with it the local bonds and strain, and the potential of any built-in field, which in a glass is an accident of this small cell", "about": "These values are gathered from the members' own records, and the series may have further members that aren't given here. A pair of members is compared in the methods that have both. The methods disagree on it if two put it in opposite orders, each by more than any stated margin, and it's otherwise too close to tell if one is within that margin. Signs are counted likewise. A percentage is null where the mean size is within the margin. Agreement between methods doesn't show that they're right.", "quantities": [{"quantity": "the formation energy of charge +1, in eV, with atoms exchanged with their elements and the Fermi level at the valence edge of amorphous InGaZnO₄"}, {"quantity": "the formation energy of charge −1, in eV, with atoms exchanged with their elements and the Fermi level at the valence edge of amorphous InGaZnO₄"}, {"quantity": "the level +1/−1, in eV over the valence edge of amorphous InGaZnO₄", "methods_and_checks": ["Plane-wave PAW DFT, with waves that fade out about a cutoff of 510 eV and end at 561, the one k-point (¼, ¼, ¼) and 0.01 eV of Gaussian smearing. The meta-GGA r²SCAN and the screened hybrid HSE06 each relaxed all the atoms, at a fixed lattice. Each cell is a periodic stack of 200 to 350 atoms or so, and a charge's images are corrected for in a model of layered dielectrics. Each charge has the lowest form that a search found near that site with the charge kept at the defect. Where a level lies outside the stack's gap, one of its charges is only metastable, and may lie several eV over a form that gives its carrier to the bands. A layer's band edges are calculated apart, in the same functional on a k-mesh, and lined up by the potential at its inner atoms. They are the bulk material's, and lack a thin layer's confinement, though a monolayer's are those of the lone sheet. A crystal's have r²SCAN's shift from spin–orbit coupling, which nothing else has, and a glass's lie in the tails of its bands. Against 10 measured levels of dangling bonds at Si and SiC under SiO₂, HSE06 was 0.58 eV off on average (28% of the gap). That failed our check, as it did no better between like cases than predicting no change. On Si its +1/0 levels were on average 0.31 eV too low (28%), and its 0/−1 levels 0.13 eV too high (12%). On SiC those of a C adatom over a second-layer C, which may not be the measured centre, were 2.01 eV too high (62%). Against 46 measured levels of main-group defects in bulk crystals, placed in the middle of such stacks' channels, HSE06 gave a value for 43, and was 0.13 eV off on average (7% of the gap). That missed our marks, but beat predicting no change between like cases. Against 24 measured levels of transition metals placed likewise, HSE06 was 0.18 eV off on average (13% of the gap). That passed our check. Against 9 measured levels in insulators, which are less surely assigned, HSE06 gave a value for 7, and was 0.54 eV off on average (8% of the insulator's calculated gap), mostly too low. That missed our marks, but beat predicting no change between like cases. Against 36 measured valence offsets at insulators, HSE06 was 0.73 eV off on average (36% of their size), mostly too low. That missed our marks, but beat predicting no change between like cases. HSE06's isotropic hyperfine couplings were a median of 22% from 9 measured ones. That missed our marks, but beat predicting no change between like cases."], "members": [{"member": "in charge +1, 5.0 Å into the amorphous InGaZnO₄ from interface 1, amorphous InGaZnO₄ under amorphous SiO₂; in charge −1, 4.4 Å into the amorphous InGaZnO₄ from interface 1, amorphous InGaZnO₄ under amorphous SiO₂ (started beside O110)", "HSE06": 3.43, "HISS": 3.99, "TASK": 2.6, "r²SCAN": 2.49}, {"member": "in charge +1, 3.1 Å into the amorphous InGaZnO₄ from interface 1, amorphous InGaZnO₄ under amorphous SiO₂; in charge −1, 4.9 Å into the amorphous InGaZnO₄ from interface 1, amorphous InGaZnO₄ under amorphous SiO₂ (started beside O131)", "HSE06": 3.51, "HISS": 4.08, "TASK": 2.65, "r²SCAN": 2.57}, {"member": "in charge +1, 0.6 Å into the amorphous InGaZnO₄ from interface 1, amorphous InGaZnO₄ under amorphous SiO₂; in charge −1, 0.1 Å into the amorphous InGaZnO₄ from interface 1, amorphous InGaZnO₄ under amorphous SiO₂ (started beside O106)", "note": "In HSE06 these atoms have left their sites in the clean stack, by up to 1.6 Å: in charge +1, O120. The energies and levels of such a charge include that rearrangement.", "HSE06": 3.25, "HISS": 3.77, "TASK": 2.33, "r²SCAN": 2.33}, {"member": "in charge +1, 0.2 Å into the amorphous InGaZnO₄ from interface 1, amorphous InGaZnO₄ under amorphous SiO₂; in charge −1, 0.0 Å into the amorphous InGaZnO₄ from interface 1, amorphous InGaZnO₄ under amorphous SiO₂ (started beside O241)", "note": "In HSE06 these atoms have left their sites in the clean stack, by up to 2.8 Å: in charge +1, In28. The energies and levels of such a charge include that rearrangement.", "HISS": 3.87, "TASK": 2.43, "r²SCAN": 2.37}, {"member": "in charge +1, 0.1 Å into the amorphous InGaZnO₄ from interface 1, amorphous InGaZnO₄ under amorphous SiO₂; in charge −1, 0.0 Å into the amorphous InGaZnO₄ from interface 1, amorphous InGaZnO₄ under amorphous SiO₂ (started beside O76)", "HSE06": 3.26, "HISS": 3.82, "TASK": 2.33, "r²SCAN": 2.32}, {"member": "in charge +1, 0.1 Å into the amorphous InGaZnO₄ from interface 1, amorphous InGaZnO₄ under amorphous SiO₂; in charge −1, 0.0 Å into the amorphous InGaZnO₄ from interface 1, amorphous InGaZnO₄ under amorphous SiO₂ (started beside O186)", "HSE06": 3.26, "HISS": 3.82, "TASK": 2.33, "r²SCAN": 2.32}, {"member": "in charge +1, 0.1 Å into the amorphous InGaZnO₄ from interface 1, amorphous InGaZnO₄ under amorphous SiO₂; in charge −1, 1.5 Å into the amorphous SiO₂ from interface 1, amorphous InGaZnO₄ under amorphous SiO₂ (started beside O204)", "note": "In HSE06 these atoms have left their sites in the clean stack, by up to 1.5 Å: in charge −1, O120. The energies and levels of such a charge include that rearrangement. In HSE06's charge 0 and −1 the H is no atom or hydride, but still a proton on an anion, and each electron beyond charge +1 lies on the stack's own atoms beside it.", "HSE06": 3.39, "HISS": 4.07, "TASK": 2.58, "r²SCAN": 2.51}, {"member": "in charge +1, 2.8 Å into the amorphous SiO₂ from interface 2, amorphous InGaZnO₄ over amorphous SiO₂; in charge −1, 5.0 Å into the amorphous SiO₂ from interface 2, amorphous InGaZnO₄ over amorphous SiO₂ (started beside O130)", "note": "Its own record counts from the other face of amorphous InGaZnO₄, whose edge differs by -0.05 eV in HSE06.", "HSE06": 4.03, "HISS": 4.6, "TASK": 3.37, "r²SCAN": 3.13}]}, {"quantity": "the level +1/0, in eV over the valence edge of amorphous InGaZnO₄", "methods_and_checks": ["Plane-wave PAW DFT, with waves that fade out about a cutoff of 510 eV and end at 561, the one k-point (¼, ¼, ¼) and 0.01 eV of Gaussian smearing. The meta-GGA r²SCAN and the screened hybrid HSE06 each relaxed all the atoms, at a fixed lattice. Each cell is a periodic stack of 200 to 350 atoms or so, and a charge's images are corrected for in a model of layered dielectrics. Each charge has the lowest form that a search found near that site with the charge kept at the defect. Where a level lies outside the stack's gap, one of its charges is only metastable, and may lie several eV over a form that gives its carrier to the bands. A layer's band edges are calculated apart, in the same functional on a k-mesh, and lined up by the potential at its inner atoms. They are the bulk material's, and lack a thin layer's confinement, though a monolayer's are those of the lone sheet. A crystal's have r²SCAN's shift from spin–orbit coupling, which nothing else has, and a glass's lie in the tails of its bands. Against 10 measured levels of dangling bonds at Si and SiC under SiO₂, HSE06 was 0.58 eV off on average (28% of the gap). That failed our check, as it did no better between like cases than predicting no change. On Si its +1/0 levels were on average 0.31 eV too low (28%), and its 0/−1 levels 0.13 eV too high (12%). On SiC those of a C adatom over a second-layer C, which may not be the measured centre, were 2.01 eV too high (62%). Against 46 measured levels of main-group defects in bulk crystals, placed in the middle of such stacks' channels, HSE06 gave a value for 43, and was 0.13 eV off on average (7% of the gap). That missed our marks, but beat predicting no change between like cases. Against 24 measured levels of transition metals placed likewise, HSE06 was 0.18 eV off on average (13% of the gap). That passed our check. Against 9 measured levels in insulators, which are less surely assigned, HSE06 gave a value for 7, and was 0.54 eV off on average (8% of the insulator's calculated gap), mostly too low. That missed our marks, but beat predicting no change between like cases. Against 36 measured valence offsets at insulators, HSE06 was 0.73 eV off on average (36% of their size), mostly too low. That missed our marks, but beat predicting no change between like cases. HSE06's isotropic hyperfine couplings were a median of 22% from 9 measured ones. That missed our marks, but beat predicting no change between like cases."], "members": [{"member": "in charge +1, 0.1 Å into the amorphous InGaZnO₄ from interface 1, amorphous InGaZnO₄ under amorphous SiO₂; in charge 0, 1.5 Å into the amorphous SiO₂ from interface 1, amorphous InGaZnO₄ under amorphous SiO₂ (started beside O204)", "note": "In HSE06 these two charges are never the lowest together. In HSE06 these atoms have left their sites in the clean stack, by up to 1.5 Å: in charge −1, O120. The energies and levels of such a charge include that rearrangement. In HSE06's charge 0 and −1 the H is no atom or hydride, but still a proton on an anion, and each electron beyond charge +1 lies on the stack's own atoms beside it.", "HSE06": 4.14, "HISS": 4.88, "TASK": 3.14, "r²SCAN": 3.16}, {"member": "in charge +1, 2.8 Å into the amorphous SiO₂ from interface 2, amorphous InGaZnO₄ over amorphous SiO₂; in charge 0, 4.0 Å into the amorphous SiO₂ from interface 2, amorphous InGaZnO₄ over amorphous SiO₂ (started beside O130)", "note": "In HSE06 these two charges are never the lowest together. Its own record counts from the other face of amorphous InGaZnO₄, whose edge differs by -0.05 eV in HSE06.", "HSE06": 5.57, "HISS": 6.11, "TASK": 4.79, "r²SCAN": 4.61}], "agreement": {"margin": 0.05, "HISS against HSE06": {"on_each_member's_sign": {"agree": 2, "disagree": 0}, "on_each_pair's_order": {"agree": 1, "disagree": 0}, "mean_difference": 0.64, "mean_absolute_difference_as_percent_of_the_mean_size": 13.2, "mean_absolute_difference_in_changes_between_members_as_percent_of_their_mean_size": 14.0}, "TASK against HSE06": {"on_each_member's_sign": {"agree": 2, "disagree": 0}, "on_each_pair's_order": {"agree": 1, "disagree": 0}, "mean_difference": -0.89, "mean_absolute_difference_as_percent_of_the_mean_size": 18.3, "mean_absolute_difference_in_changes_between_members_as_percent_of_their_mean_size": 15.4}, "r²SCAN against HSE06": {"on_each_member's_sign": {"agree": 2, "disagree": 0}, "on_each_pair's_order": {"agree": 1, "disagree": 0}, "mean_difference": -0.97, "mean_absolute_difference_as_percent_of_the_mean_size": 20.0, "mean_absolute_difference_in_changes_between_members_as_percent_of_their_mean_size": 1.4}}}, {"quantity": "the level 0/−1, in eV over the valence edge of amorphous InGaZnO₄", "methods_and_checks": ["Plane-wave PAW DFT, with waves that fade out about a cutoff of 510 eV and end at 561, the one k-point (¼, ¼, ¼) and 0.01 eV of Gaussian smearing. The meta-GGA r²SCAN and the screened hybrid HSE06 each relaxed all the atoms, at a fixed lattice. Each cell is a periodic stack of 200 to 350 atoms or so, and a charge's images are corrected for in a model of layered dielectrics. Each charge has the lowest form that a search found near that site with the charge kept at the defect. Where a level lies outside the stack's gap, one of its charges is only metastable, and may lie several eV over a form that gives its carrier to the bands. A layer's band edges are calculated apart, in the same functional on a k-mesh, and lined up by the potential at its inner atoms. They are the bulk material's, and lack a thin layer's confinement, though a monolayer's are those of the lone sheet. A crystal's have r²SCAN's shift from spin–orbit coupling, which nothing else has, and a glass's lie in the tails of its bands. Against 10 measured levels of dangling bonds at Si and SiC under SiO₂, HSE06 was 0.58 eV off on average (28% of the gap). That failed our check, as it did no better between like cases than predicting no change. On Si its +1/0 levels were on average 0.31 eV too low (28%), and its 0/−1 levels 0.13 eV too high (12%). On SiC those of a C adatom over a second-layer C, which may not be the measured centre, were 2.01 eV too high (62%). Against 46 measured levels of main-group defects in bulk crystals, placed in the middle of such stacks' channels, HSE06 gave a value for 43, and was 0.13 eV off on average (7% of the gap). That missed our marks, but beat predicting no change between like cases. Against 24 measured levels of transition metals placed likewise, HSE06 was 0.18 eV off on average (13% of the gap). That passed our check. Against 9 measured levels in insulators, which are less surely assigned, HSE06 gave a value for 7, and was 0.54 eV off on average (8% of the insulator's calculated gap), mostly too low. That missed our marks, but beat predicting no change between like cases. Against 36 measured valence offsets at insulators, HSE06 was 0.73 eV off on average (36% of their size), mostly too low. That missed our marks, but beat predicting no change between like cases. HSE06's isotropic hyperfine couplings were a median of 22% from 9 measured ones. That missed our marks, but beat predicting no change between like cases."], "members": [{"member": "in charge 0, 1.5 Å into the amorphous SiO₂ from interface 1, amorphous InGaZnO₄ under amorphous SiO₂; in charge −1, 1.5 Å into the amorphous SiO₂ from interface 1, amorphous InGaZnO₄ under amorphous SiO₂ (started beside O204)", "note": "In HSE06 these two charges are never the lowest together. In HSE06 these atoms have left their sites in the clean stack, by up to 1.5 Å: in charge −1, O120. The energies and levels of such a charge include that rearrangement. In HSE06's charge 0 and −1 the H is no atom or hydride, but still a proton on an anion, and each electron beyond charge +1 lies on the stack's own atoms beside it.", "HSE06": 2.64, "HISS": 3.26, "TASK": 2.01, "r²SCAN": 1.86}, {"member": "in charge 0, 4.0 Å into the amorphous SiO₂ from interface 2, amorphous InGaZnO₄ over amorphous SiO₂; in charge −1, 5.0 Å into the amorphous SiO₂ from interface 2, amorphous InGaZnO₄ over amorphous SiO₂ (started beside O130)", "note": "In HSE06 these two charges are never the lowest together. Its own record counts from the other face of amorphous InGaZnO₄, whose edge differs by -0.05 eV in HSE06.", "HSE06": 2.48, "HISS": 3.09, "TASK": 1.95, "r²SCAN": 1.64}], "agreement": {"margin": 0.05, "HISS against HSE06": {"on_each_member's_sign": {"agree": 2, "disagree": 0}, "on_each_pair's_order": {"agree": 1, "disagree": 0}, "mean_difference": 0.615, "mean_absolute_difference_as_percent_of_the_mean_size": 24.0, "mean_absolute_difference_in_changes_between_members_as_percent_of_their_mean_size": 6.2}, "TASK against HSE06": {"on_each_member's_sign": {"agree": 2, "disagree": 0}, "on_each_pair's_order": {"agree": 1, "disagree": 0}, "mean_difference": -0.58, "mean_absolute_difference_as_percent_of_the_mean_size": 22.7, "mean_absolute_difference_in_changes_between_members_as_percent_of_their_mean_size": 62.5}, "r²SCAN against HSE06": {"on_each_member's_sign": {"agree": 2, "disagree": 0}, "on_each_pair's_order": {"agree": 1, "disagree": 0}, "mean_difference": -0.81, "mean_absolute_difference_as_percent_of_the_mean_size": 31.6, "mean_absolute_difference_in_changes_between_members_as_percent_of_their_mean_size": 37.5}}}, {"quantity": "the formation energy of charge 0, in eV, with atoms exchanged with their elements"}]}